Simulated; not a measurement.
{"formula": "SeI2Cl6", "space_group": "C2/c", "property": "relaxed structure and formation energy", "method": {"name": "r²SCAN+rVV10", "program": "dft", "known_error": "On crystals of molecules or chains in our tests, it missed measured formation enthalpies by 0.07 eV per atom and volumes by 3% on average. Its competing phases and elements may have used any of our builds. Put on one zero, their energies agreed within 0.13 meV per atom in nine of ten, but about one magnetic run in fifty ended in another state."}, "notes": ["The values with spin–orbit coupling rest on a further run, with no atom moved. All the others leave it out.", "The hull is built from a list of measured and predicted phases of these elements, in the same method. Most of those were relaxed by a learned potential and then loosely by DFT, which in a few left the potential's cell as it was.", "A label such as Cl1 counts that element's sites, in the structure's order.", "Our list of phases has no other structure of this formula, so none was compared.", "The gap of a halide in r²SCAN+rVV10 is typically 25 to 35% too narrow, by our tests.", "With spin–orbit coupling a gap in r²SCAN+rVV10 is usually too narrow, so it needn't be nearer the real one than the gap without."], "structure": {"cell": {"a": 14.322, "b": 11.234, "c": 7.798, "beta": 114.7}, "sites": [["Se", "4e", 0, 0.0886, 0.25], ["I", "8f", 0.1461, 0.4999, 0.0199], ["Cl", "8f", 0.0988, 0.2166, 0.1994], ["Cl", "8f", 0.1145, 0.0796, 0.58], ["Cl", "8f", 0.1449, 0.3518, 0.7771]], "relaxed_in": "r²SCAN+rVV10", "before_relaxation": {"source": "a calculated one from the Alexandria database", "space_group": "C2/c", "cell": {"a": 16.407, "b": 12.115, "c": 7.911, "beta": 110.69}, "sites": [["Se", "4e", 0, 0.0877, 0.25], ["I", "8f", 0.1545, 0.4994, 0.0469], ["Cl", "8f", 0.0875, 0.2059, 0.1936], ["Cl", "8f", 0.0949, 0.0785, 0.5636], ["Cl", "8f", 0.1542, 0.3647, 0.7975]]}}, "values": {"formation_energy_eV_per_atom": -0.339, "energy_above_hull_meV_per_atom": 63, "cohesive_energy_eV_per_atom": 1.84, "band_gap_eV": 1.77, "gap_is_direct": false, "least_direct_gap_eV": 1.85, "density_g_per_cm3": 3.18, "volume_Å3_per_atom": 31.66, "magnetic_order": "none", "formation_energy_with_spin_orbit_eV_per_atom": -0.344, "band_gap_with_spin_orbit_eV": 1.65, "least_direct_gap_with_spin_orbit_eV": 1.7, "dimensions_of_bonding": 1, "is_polar": false, "nearest_neighbours_Å": {"Se–Cl": 2.17, "I–Cl": 2.51}, "neighbours": {"Se": "4 Cl (2 at 2.17 and 2 at 2.41 Å)", "I": "2 Cl at 2.51 and 2.61 Å (178° apart)", "Cl1": "1 Se at 2.17 Å", "Cl2": "1 Se at 2.41 Å", "Cl3": "2 I at 2.51 and 2.61 Å (99° apart)"}, "lowest_mixture_of_other_formulas": [{"formula": "SeCl4", "space_group": "C2/c", "share_of_atoms": 0.556, "formation_energy_eV_per_atom": -0.523, "structure_is_from": "the Materials Project"}, {"formula": "ICl", "space_group": "P2_1/c", "share_of_atoms": 0.444, "formation_energy_eV_per_atom": -0.251, "structure_is_from": "the Materials Project"}], "energy_above_that_mixture_meV_per_atom": 63}, "notes_on_the_results": {"notes": ["DFT reaches this structure both by itself and after a learned potential has taken the relaxation's first steps. No distortion of lower symmetry was looked for, except any that an order of spins or orbitals brings, so the crystal may be unstable against one.", "The strongest bonds, judged by their lengths, form chains and separate SeCl₄ groups, and the shortest contact between those is Se–Cl at 3.14 Å. That joins two of one kind of part, and not parts of different kinds.", "The formation energy is relative to trigonal Se, solid I₂ and Cl₂ molecules.", "No moments survive from a start with parallel spins.", "The band gap is indirect, from a point near k = (0.43, 0.04, 0.02) to a point near k = (0.15, 0, −0.3). At their nearest, the two edges' k-points lie 0.29 Å⁻¹ apart. The least direct gap lies at the zone-boundary point k = (0.5, 0.5, 0). Here k is in the reciprocal axes of the conventional cell."]}, "run_times": {"relaxation_and_ground_state": ["The learned potential PET-MAD, first guess at the structure, which DFT may not use (18 atoms): 19 s on 4 vCPUs (AMD EPYC).", "r²SCAN+rVV10 single point, 2 runs (18 atoms, 18 k-points, spin-polarised): 11 to 13 s each on 16 vCPUs (Intel Xeon).", "r²SCAN+rVV10 single point (18 atoms, 12 k-points): 16 s on 4 vCPUs (Intel Xeon).", "r²SCAN+rVV10 relaxation, 5 runs (18 atoms): from 9 s (18 k-points, 2 steps) to 21 s (18 k-points, 11 steps) on 16 vCPUs (Intel Xeon), summing to 74 s.", "r²SCAN+rVV10 single point with band energies, 3 runs (18 atoms, 18 k-points): from 17 s (bands at 36 k-points) to 22 s (bands at 34 k-points) on 16 vCPUs (Intel Xeon), summing to 61 s.", "r²SCAN+rVV10+SOC single point with band energies, 2 runs (18 atoms, 12 k-points): 20 s (with a search for the band edges over many further k-points) and 22 s (bands at 12 k-points) on 16 vCPUs (Intel Xeon).", "Together these used 56 vCPU-minutes."]}}